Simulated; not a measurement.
{"formula": "Cu2ZnSi", "space_group": "R-3m", "property": "orbital make-up of the electronic states", "method": {"name": "r²SCAN, with Löwdin's projections of the states", "program": "our DFT code", "known_error": "In our tests on 61 crystals, our DFT code and VASP agreed within 0.05 eV on a centre and 1 point on a share nine times in ten, but another choice of orbitals often changes a share by 10 to 60% of itself, and typically moves a centre by 0.1 eV, or by 0.3 for an early metal's d and 0.7 for a metal's p."}, "notes": ["Our DFT code projects the states on free atoms' orbitals, made orthogonal by Löwdin's method, and our own script averages over energy, so counts and shares are approximate.", "A shell's centre is the mean energy of the middle 80% of its filled states, over all its element's atoms, and its marks are the means around their 10% and 90% points. Its count includes its share of the bonds, so a formally empty shell has one too.", "In our tests against measurement (in arXiv:1505.05245 and arXiv:2007.11150), r²SCAN put the d states of Zn and Cd 1.6 to 3.2 eV too high.", "Energies are from the Fermi level, and states are counted down to −12 eV, or −17 for Zn 3d and Si 3p. A shell may have gaps between its marks, so its centre is a mean and needn't be a level. Weight in a distant band can pull a mark far out, and the centre too.", "Densities of states are of both spins, and are converged to about 5%, except beside narrow peaks and in dips. Those at the Fermi level are averaged over about 0.1 eV, so beside a steep edge they take in its tail."], "caution": "Some of these results are doubtful; see the notes after them.", "structure": {"cell": {"a": 2.664, "c": 24.227}, "sites": [["Cu", "6c", 0, 0, 0.247], ["Zn", "3a", 0, 0, 0], ["Si", "3b", 0, 0, 0.5]], "relaxed_in": "r²SCAN", "starting_structure": "a calculated one from the Alexandria database"}, "values": {"filled_shells": {"Cu 3d": {"electrons_per_atom": 9.7, "centre_eV": -3.82, "lower_mark_eV": -5.2, "upper_mark_eV": -2.6}, "Zn 3d": {"electrons_per_atom": 10.0, "centre_eV": -7.96, "lower_mark_eV": -8.5, "upper_mark_eV": -7.3}, "Si 3p": {"electrons_per_atom": 3.0, "centre_eV": -5.29, "lower_mark_eV": -10.6, "upper_mark_eV": -1.0}}, "states_at_the_fermi_level_per_eV_per_atom": 0.24, "mean_states_per_eV_per_atom_in_ranges_from_the_fermi_level": {"−1.5 to 0 eV": 0.3, "−0.3 to 0 eV": 0.24, "0 to 0.3 eV": 0.26, "0 to 1.5 eV": 0.25}, "shares_at_the_fermi_level_percent": {"Si 3p": 24, "Cu 3d": 16, "Zn 3d": 1, "the rest": 60}, "states_at_the_fermi_level_per_eV_per_atom_of_its_element": {"Cu 3d": 0.079, "Zn 3d": 0.006, "Si 3p": 0.23}}, "ground_state": {"method": "r²SCAN", "program": "our DFT code", "energy_above_hull_meV_per_atom": 124, "magnetic_order": "none"}, "notes_on_the_results": {"notes": ["Within 1.5 eV of the Fermi level the density of states, per eV and atom and averaged over about 0.1 eV, is highest (0.40) at −1.35 eV. Within 1.5 eV of the Fermi level it is lowest (0.22) at +0.85 eV.", "The rest of the states lies in shells that aren't named, such as most elements' outer s, or in no orbital, as between the atoms. At the Fermi level it is so large that the named shells are a poor description. Most metals' empty p shells aren't projected on, so their neighbours' counts and shares take in part of that weight."]}, "run_times": {"this_property": ["Our DFT code, r²SCAN single point with density of states (4 atoms, 15×15×15 k-mesh, 28×28×28 k-mesh for the density of states): 20 s on 16 vCPUs (AMD EPYC)."]}}